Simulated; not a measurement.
{"molecule": "Sn(Me-amd)2", "what": "The cross section and rate for the ionisation of bis(N,N'-dimethylacetamidinato)tin by electrons, with its polarisability, in the gas", "formula": "C8H18N4Sn", "ligands": {"Me-amd": "N,N'-dimethylacetamidinato"}, "about": "Each species is calculated as one molecule in vacuum, in its lowest form found. Molecules are chosen to fill series, and some have never been made.", "series": ["The ions of M(Me-amd)2, in the gas", "The ions of SnX2, in the gas", "The ions of Sn(OH)₂₋ₙ(Me-amd)ₙ, in the gas"], "method": {"structure": "The lowest form found of the neutral, a singlet, from starts that the learned potential OrbMol-v2 proposed. It was relaxed in ωB97X-D3(BJ), in PySCF.", "cross_section": "The binary-encounter-Bethe (BEB) model of Kim and Rudd (Phys. Rev. A 50, 3954), a formula with no fitted constant, on the binding and kinetic energies of Hartree–Fock orbitals from PySCF 2.15.1. Those are in def2-TZVP. The level with the largest share (56%) of the orbital that ωB97X-D3(BJ)'s ion lacks is moved to ωB97M-V's vertical ionisation energy, as is any that lies above that, and the others keep Hartree–Fock's energies, which are often too deep. The rates depend strongly on those levels, so they're rougher than the peak. It's the total over all the ions that a collision gives, but leaves out excitation followed by autoionisation. Orbitals of like energies are listed together. Atoms beyond Ne have that basis uncontracted, and SBKJC core potentials, after Huo and Kim (Chem. Phys. Lett. 319, 576). Ionisation from those cores is left out.", "on_G₀W₀'s_levels": "The same sum, on ωB97X-D3(BJ)'s orbitals in that basis, with their binding energies from PySCF's G₀W₀ (density-fitted, by analytic continuation), and with no level moved. Each estimates a band of the photoelectron spectrum, without spin–orbit coupling, though beyond about 20 eV a real band often breaks up into satellites. Levels that DFT puts deeper than 40 eV only keep DFT's energies, and are marked so. A level's make-up is Löwdin's, in the free atoms' orbitals.", "dipole_and_polarisability": "ωB97M-V without its VV10 term, in PySCF, with all electrons in x2c-TZVPPall and diffuse functions. The polarisability is the electronic part alone, from the dipole in small static fields."}, "checks_against_measurements": ["On 13 measured peak cross sections of main-group molecules (etchants, CO2 and halides of Si, Ga, Ge and Sn), BEB on Hartree–Fock's levels is off by a mean of 1.54 Å² (20.6%), and it misses the limits that were set beforehand (20% in values, 50% in their differences, and 85% of those with the right sign). Its mean signed error is -9.8%, and its largest is 3.71 Å². Its differences between related molecules are 38% off, and 10 of the 11 that are clearly not zero have the right sign. On those 13, BEB on G₀W₀'s levels is off by 22.7%, and misses the limits too. On 7 more (alcohols, oxides of nitrogen and C2H2), which are too few to judge, the two are off by 12.5% and 20.6%, or 16.1% and 19.5% with a rough value for SiMe4.", "The rates, and the cross sections away from the peak, aren't checked.", "On 240 measured photoelectron bands up to 20 eV, of 50 small closed-shell molecules with no metal (matched in order), G₀W₀ is off by a mean of 0.24 eV (1.6%) and at most 1.0 eV, which passes the limit of 3% that was set beforehand. On 58 measured first bands of closed shells, many with heavy atoms, G₀W₀ is off by a mean of 0.15 eV (1.3%) and at most 0.5 eV, which passes the limit of 3% that was set beforehand. Radicals' aren't checked.", "On 16 measured polarisabilities (of hydrides, halides, three metallocenes and OsO4), ωB97M-V is off by a mean of 0.31 Å³ (3.6%), which passes the limit of 6% that was set beforehand, as do its trends. It had no case like this one, so this counts as unchecked."], "vertical_ionisation_energy_eV": {"ωB97M-V": 7.22, "PBE0-D3(BJ)": 6.91, "r²SCAN-D4": 6.7, "B2GP-PLYP-D3(BJ)": 7.29}, "Hartree–Fock_orbitals_[binding_eV,kinetic_eV,electrons]": [[7.5, 22.8, 2], [8.3, 44.7, 2, "moved to the ionisation energy"], [8.5, 43.8, 2], [10.9, 43.6, 2], [11.1, 45.3, 2], [11.9, 38.6, 2], [12.5, 33.9, 4], [13.7, 28.6, 2], [14.4, 36.9, 4], [14.9, 32.6, 4], [15.1, 28.1, 6], [15.6, 27.8, 6], [16.8, 26.1, 4], [17.6, 33.1, 6], [17.9, 35.9, 2], [19.0, 42.0, 2], [19.7, 36.3, 2], [23.7, 41.6, 4], [25.8, 37.4, 4], [27.0, 38.3, 4], [31.0, 49.9, 4], [34.2, 48.6, 4], [306.3, 436.0, 16], [422.3, 601.8, 8]], "BEB_cross_section_Å²": {"8 eV": 0.334, "10 eV": 1.7, "12 eV": 3.16, "15 eV": 5.97, "20 eV": 12.6, "30 eV": 22.7, "50 eV": 31.0, "70 eV": 32.8, "100 eV": 31.8, "200 eV": 25.2, "500 eV": 14.7, "1000 eV": 8.91}, "its_peak": {"eV": 73, "Å²": 32.8}, "BEB_rate_coefficient_for_Maxwellian_electrons_m³_per_s": {"kT = 2 eV": {"value": 1.9e-15, "with_the_methods'_highest_and_lowest_ionisation_energies": [1.8e-15, 2.2e-15]}, "kT = 3 eV": {"value": 1e-14, "with_the_methods'_highest_and_lowest_ionisation_energies": [1e-14, 1.1e-14]}, "kT = 5 eV": {"value": 5.2e-14, "with_the_methods'_highest_and_lowest_ionisation_energies": [5.2e-14, 5.5e-14]}, "kT = 10 eV": {"value": 2.4e-13, "with_the_methods'_highest_and_lowest_ionisation_energies": [2.4e-13, 2.4e-13]}}, "on_G₀W₀'s_levels": {"G₀W₀_levels_[binding_eV,kinetic_eV,electrons,make-up]": [[7.3, 27.6, 2, "33% Sn 5p, 28% Sn 5s"], [7.6, 45.8, 4, "84% N 2p"], [9.8, 45.6, 4, "58% N 2p"], [10.7, 39.9, 2, "51% N 2p"], [11.4, 34.2, 4, "40% C 2p, 35% N 2p"], [12.8, 28.3, 2, "40% C 2p, 26% Sn 5s"], [13.3, 35.4, 2, "52% C 2p, 25% H 1s"], [13.3, 39.0, 2, "51% C 2p, 26% N 2p"], [13.8, 34.0, 4, "53% C 2p, 32% H 1s"], [14.2, 29.0, 8, "58% C 2p, 32% H 1s"], [14.5, 27.7, 4, "55% C 2p, 30% H 1s"], [15.3, 26.6, 4, "56% C 2p, 20% H 1s"], [15.8, 33.9, 4, "52% C 2p, 24% N 2p"], [16.1, 31.3, 2, "48% C 2p, 26% N 2p"], [16.2, 37.3, 2, "39% C 2p, 31% N 2p"], [16.9, 42.9, 2, "38% C 2p"], [17.3, 34.8, 2, "28% C 2p, 27% N 2p"], [20.9, 43.1, 4, "30% C 2s, 30% H 1s"], [22.7, 38.2, 4, "39% C 2s, 26% H 1s"], [23.5, 39.5, 4, "50% C 2s, 26% H 1s"], [26.1, 50.4, 4, "42% N 2s, 24% C 2p"], [28.7, 49.2, 4, "41% N 2s, 34% C 2s"], [280.2, 435.5, 16, "99% C 1s", "DFT's"], [391.2, 601.3, 8, "100% N 1s", "DFT's"]], "BEB_cross_section_Å²": {"8 eV": 0.365, "10 eV": 1.86, "12 eV": 3.82, "15 eV": 7.59, "20 eV": 15.7, "30 eV": 27.1, "50 eV": 35.9, "70 eV": 37.5, "100 eV": 36.1, "200 eV": 28.2, "500 eV": 16.4, "1000 eV": 9.89}, "its_peak": {"eV": 70, "Å²": 37.5}, "BEB_rate_coefficient_for_Maxwellian_electrons_m³_per_s": {"kT = 2 eV": 2.2e-15, "kT = 3 eV": 1.3e-14, "kT = 5 eV": 6.4e-14, "kT = 10 eV": 2.9e-13}, "agreement": "Its first level, at 7.33 eV, is 2% above ωB97M-V's vertical ionisation energy. Its peak is 14% above that on Hartree–Fock's levels, and its rate at kT = 3 eV is 21% above theirs."}, "in_ωB97M-V": {"dipole_moment_D": 2.7, "mean_polarisability_Å³": 26.3}, "atoms_in_ωB97X-D3(BJ)_Å": "Sn 0.000 0.000 0.000; C -2.398 -1.906 -1.404; N -1.777 -0.647 -1.078; C -2.244 0.552 -1.421; C -3.435 0.764 -2.320; N -1.546 1.542 -0.907; C -1.804 2.920 -1.246; H -3.432 -1.982 -1.020; H -2.421 -2.110 -2.491; H -1.819 -2.711 -0.928; H -4.174 1.410 -1.823; H -3.118 1.281 -3.240; H -3.919 -0.180 -2.599; H -1.083 3.562 -0.718; H -1.697 3.132 -2.327; H -2.817 3.249 -0.943; C -0.260 -3.159 1.809; N -0.495 -1.769 1.498; C -1.002 -0.911 2.354; C -1.517 -1.244 3.730; N -1.027 0.338 1.885; C -1.620 1.450 2.581; H 0.387 -3.308 2.694; H -1.198 -3.721 1.978; H 0.251 -3.632 0.956; H -0.973 -0.660 4.489; H -1.414 -2.311 3.964; H -2.580 -0.969 3.807; H -2.697 1.297 2.784; H -1.124 1.673 3.544; H -1.536 2.345 1.947", "run_times": ["ωB97X-D3(BJ) relaxations of a neutral species, with its vibrations, and its single points in four functionals and with spin–orbit coupling, and its ions at that structure, its Hartree–Fock orbitals and its dipole in small fields, in PySCF (31 atoms): 2,794 s on 16 vCPUs (AMD EPYC).", "ωB97X-D3(BJ) single points of a neutral and its cation, with the neutral's Hartree–Fock orbitals and G0W0 levels, in PySCF (31 atoms): 629 s on 16 vCPUs (Intel Xeon)."]}